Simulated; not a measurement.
{"formula": "CdHF", "space_group": "Fmmm", "property": "band gap", "method": {"name": "HSE06, without phonons or spin–orbit coupling, but for the values that name the coupling", "program": "dft", "known_error": "In our tests on 31 oxides and halides of Zn, Cd, Ga, In, Ge, Sn or Sb, HSE06's gap was nearly always narrower than the measured one, by 0.55 eV on average."}, "notes": ["Coordinates of k are in the reciprocal axes of the conventional cell."], "caution": "The crystal's structure or ground state is in some doubt; see the notes after the results.", "values": {"band_gap_eV": 0.96, "gap_type": "direct", "valence_top_at": "zone-boundary point k = (0, 0, 1)", "conduction_bottom_at": "zone-boundary point k = (0, 0, 1)", "least_direct_gap_eV": 0.96, "band_gap_with_spin_orbit_eV": 0.96}, "structure": {"cell": {"a": 5.7, "b": 5.73, "c": 10.134}, "sites": [["Cd", "8i", 0, 0, 0.1297], ["H", "8g", 0.4339, 0, 0], ["F", "8f", 0.25, 0.25, 0.25]], "relaxed_in": "r²SCAN+rVV10", "starting_structure": "a calculated one from the Alexandria database"}, "ground_state": {"method": "r²SCAN+rVV10", "program": "dft", "energy_above_hull_meV_per_atom": 86, "band_gap_eV": 0.35, "magnetic_order": "none"}, "notes_on_the_results": {"notes": ["Spin–orbit coupling doesn't change the gap in r²SCAN on this structure, and so is taken not to change HSE06's.", "The remaining notes are on the crystal's structure and ground state.", "The crystal's relaxation began in space group P-1 with 6 atoms in the primitive cell, and ended within 0.03 Å of the higher symmetry of space group Fmmm.", "The crystal's strongest bonds, judged by their lengths, formed layers before its relaxation, and now form a three-dimensional network."]}, "run_times": {"this_property": ["HSE06 single point with band energies (6 atoms, 245 k-points, bands at 4 k-points): 20 s on 16 vCPUs (Intel Xeon).", "r²SCAN single point, 2 runs (6 atoms): 5 s (120 k-points) and 12 s (567 k-points) on 4 vCPUs (Intel Xeon).", "r²SCAN single point with band energies (6 atoms, 336 k-points, bands at 744 k-points): 9 s on 16 vCPUs (Intel Xeon).", "r²SCAN single point with band energies (6 atoms, 336 k-points, bands at 22 k-points): 9 s on 4 vCPUs (Intel Xeon).", "r²SCAN+SOC single point with band energies (6 atoms, 245 k-points, with a search for the band edges over many further k-points): 9 s on 16 vCPUs (Intel Xeon).", "Together these used 12 vCPU-minutes.", "Of these, the runs added for a study of the band edges with spin–orbit coupling (methods run: r²SCAN, r²SCAN+SOC) used 6.5 vCPU-minutes.", "A calculation may also rest on runs that weren't added for it."]}}